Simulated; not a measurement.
{"formula": "AgInO(SO4)", "space_group": "C2/c", "property": "band gap", "method": {"name": "HSE06, without phonons or spin–orbit coupling, but for the values that name the coupling", "program": "dft", "known_error": "In our tests on 80 compounds of Cu or Ag, HSE06 missed the measured gap by 0.35 eV on average, and was usually too narrow."}, "notes": ["Coordinates of k are in the reciprocal axes of the conventional cell."], "structure": {"cell": {"a": 7.246, "b": 8.998, "c": 7.271, "beta": 115.96}, "sites": [["Ag", "4e", 0, 0.3325, 0.25], ["In", "4a", 0, 0, 0], ["S", "4e", 0, 0.6738, 0.25], ["O", "4e", 0, 0.0885, 0.25], ["O", "8f", 0.0889, 0.2319, 0.6417], ["O", "8f", 0.1609, 0.4242, 0.8997]], "relaxed_in": "r²SCAN", "starting_structure": "a calculated one from the Alexandria database"}, "values": {"band_gap_eV": 3.42, "gap_type": "indirect", "valence_top_at": "zone-boundary point k = (0, 1, 0)", "conduction_bottom_at": "Γ", "least_direct_gap_eV": 3.55, "least_direct_gap_at": "Γ", "band_gap_with_spin_orbit_eV": 3.37}, "ground_state": {"method": "r²SCAN", "program": "dft", "energy_above_hull_meV_per_atom": 58, "band_gap_eV": 2.17, "magnetic_order": "none"}, "notes_on_the_results": {"notes": ["The gap with spin–orbit coupling is HSE06's, less the 0.05 eV that the coupling takes from the gap in r²SCAN on this structure."]}, "run_times": {"this_property": ["HSE06 single point with band energies (16 atoms, 45 k-points, bands at 5 k-points): 46 s on 16 vCPUs (AMD EPYC).", "r²SCAN+SOC single point with band energies (16 atoms, 45 k-points, with a search for the band edges over many further k-points): 17 s on 16 vCPUs (AMD EPYC).", "Together these used 17 vCPU-minutes.", "Of these, the runs added for a study of the band edges with spin–orbit coupling (methods run: r²SCAN+SOC) used 4.5 vCPU-minutes.", "A calculation may also rest on runs that weren't added for it."]}}